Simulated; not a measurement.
{"formula": "Na5PaS5", "space_group": "C2/m", "property": "refractive index and optical absorption", "method": {"name": "r²SCAN by independent particles, moved to HSE06's gap, without excitons, local fields, phonons or spin–orbit coupling", "program": "dft", "known_error": "In our tests on 54 crystals with direct gaps over 1.2 eV, it missed the refractive index measured below the gap by 3% on average, while Abbe numbers were about a quarter too high, and absorption near the edge was often only half the measured."}, "notes": ["If p, d or f levels of Pa form a band edge, spin–orbit coupling mixes them, which can brighten a weak or forbidden transition, though not one that parity forbids. r²SCAN misplaces the f levels of Pa, so the transitions from or to them are unreliable.", "The onsets share the error of HSE06's gap. In our three tests on gaps that end in an empty f level, HSE06 without spin–orbit coupling lay 0 to 1.1 eV above the measured optical gap.", "Coordinates of k are in the reciprocal axes of the conventional cell.", "The remaining notes are on the crystal's structure and ground state.", "Few compounds of Pa have been made, so a missing competing phase is likelier than usual.", "The gap in r²SCAN is typically 20 to 30% too narrow, by our tests.", "With spin–orbit coupling a gap in r²SCAN is usually too narrow, so it needn't be nearer the real one than the gap without."], "caution": "Some of these results are doubtful; see the notes after them.", "values": {"refractive_index_at_long_wavelengths": 2.06, "electronic_permittivity": 4.24, "refractive_index_at_589_nm": 2.18, "refractive_index_at_589_nm_by_polarisation": {"at 9° from a": 2.16, "nearly perpendicular to the ab plane": 2.18, "along b": 2.2}, "birefringence_at_long_wavelengths": 0.012, "birefringence_at_589_nm": 0.039, "abbe_number": 10, "onset_of_direct_absorption_at_1_per_μm_eV": 3.18, "onset_above_band_gap_eV": 0.05, "onset_of_direct_absorption_at_10_per_μm_eV": 3.25, "direct_absorption_at_589_nm_per_μm": 0, "efficiency_of_an_ideal_solar_cell_0.5_μm_thick_by_direct_absorption_percent": 2.9}, "structure": {"cell": {"a": 13.175, "b": 5.488, "c": 7.899, "beta": 108.44}, "sites": [["Na", "2a", 0, 0, 0], ["Na", "4i", 0.3051, 0, 0.1728], ["Na", "4i", 0.3171, 0, 0.6406], ["Pa", "2c", 0, 0, 0.5], ["S", "2d", 0, 0.5, 0.5], ["S", "4i", 0.1429, 0, 0.3317], ["S", "4i", 0.1531, 0, 0.812]], "relaxed_in": "r²SCAN", "starting_structure": "a calculated one from the Open Quantum Materials Database"}, "ground_state": {"method": "r²SCAN", "program": "dft", "energy_above_hull_meV_per_atom": 11, "magnetic_order": "none"}, "notes_on_the_results": {"notes": ["Every transition is moved up by 0.96 eV, which makes the least direct gap 3.16 eV, as in HSE06. The band gap in HSE06 is 3.13 eV, and without phonons nothing is absorbed between the two.", "The transition across r²SCAN's least direct gap, at the zone-boundary point k = (0.5, 0.5, 0), is weak: its Kane energy 2|p|²/m is 0.04 eV, as a mean over polarisations. The first transition at that point whose mean Kane energy is 1 eV or more lies 2.62 eV higher. But absorption is strong just above that gap, so the transition across the least direct gap doesn't describe the edge.", "The polarisations' onsets lie close together: their spread, from where one reaches 1 per μm to where all do, is 0.04 eV.", "Up to 10 eV, the mean ε₂, smoothed by 0.1 eV, has peaks of 3.3 at 3.6 eV and 6.5 at 5.8 eV.", "Sunlight (AM1.5G) offers 1.2 mA/cm² above the band gap of 3.13 eV, of which a film 500 nm thick on a mirror, with no reflection at its front, absorbs 1.1. With only the radiative loss of a perfect absorber with that gap, a film's efficiency would be 2.9%.", "Spin–orbit coupling, which is left out, narrows the least direct gap by 0.22 eV, and may move the onsets by as much."]}, "run_times": {"this_property": ["HSE06 single point with band energies (11 atoms, 36 k-points, bands at 8 k-points): 77 s on 16 vCPUs (AMD EPYC).", "r²SCAN single point with independent-particle optics (11 atoms, 60 k-points, 106 bands, k·p interpolation between the k-points): 82 s on 4 vCPUs (Intel Xeon).", "r²SCAN single point with independent-particle optics (11 atoms, 60 k-points, 1 k-point for the optics, 32 empty bands): 32 s on 4 vCPUs (Intel Xeon).", "Together these used 28 vCPU-minutes."]}}